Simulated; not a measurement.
{"material": "amorphous SiO₂/largely crystalline HfO₂ with an oxide layer of 75% Lu and 25% Ho", "family": "dipole layers between amorphous silica and largely crystalline hafnia", "design": {"dopant": "Ho", "codopant": "Lu", "share": 75}, "added_cations_1e14_per_cm2": {"Ho": 1.81, "Lu": 5.44}, "method": "Learned potentials made this structure. NEP89 quenched the two films, and PET-MAD relaxed them, and then, with every mass set to 25 u, melted the middle of the stack at 5000 K, held it at 3200 K for 4.5 ps, cooled it to 1400 K in 9 ps and then to 100 K, and relaxed it. r²SCAN in our DFT code at 500 eV (PAW, Γ point, dipole correction) then relaxed it for up to 12 steps, towards 0.12 eV/Å. Atoms tagged 0 stayed where the potentials put them, and those tagged 2 moved as one body. The undoped stacks' and crystalline oxides' values were calculated beforehand in our DFT code, with the same PAW files. A threshold shift is the vacuum step of a blank, which is the same stack with a layer of HfO₂, less this stack's. The learned potential is poor for open 4f shells, so it melted Y in place of Ho, and only the DFT relaxation tells the two apart. There Ho is trivalent, with its 4f electrons held in the core, so their levels are left out of the gap.", "check_against_measurements": "This method missed its check: for six elements, differences between mean shifts were 0.32 V off, where 0.25 was allowed and predicting no change gives 0.44. That supports a large change's direction, and not its size. The other quantities are unchecked. No measured shift was compared for Ho. No measured shift was compared for Lu.", "limits": "There is no silicon channel, gate metal or fixed charge, and the layer was put at the interface by hand. The potentials have no explicit long-range electrostatics. PET-MAD's energies favour large dipoles more than r²SCAN's do, so it probably exaggerates differences between layers. The slab's free faces can set its gap. The melt's height is fixed by an assumed volume for each oxide, which the added thickness mostly repeats.", "note": "This is one small glass. Its step scatters from glass to glass by 0.6 to 1.2 V, depending on the layer, so only the mean of many is a prediction. A state's shares are as our DFT code divides it among the atoms, and another division would give other shares.", "caution": "Some of these results are doubtful; see the notes after them.", "zero_of_the_shifts": "The blank only adds HfO₂ to HfO₂, which should shift nothing, yet its vacuum step lies 0.26 ± 0.05 V from that of the stack with no layer, for an unknown cause. So the zero of these shifts is unsure by about that much, and those from the blank were mostly more negative than the measured ones. This layer's mean shift is negative from the blank and positive from the stack with no layer, so the calculation doesn't show which way it moves a threshold.", "threshold_shift_of_all_cells_V": {"mean": -0.136, "standard_error": 0.077, "cells": 128, "mean_from_the_stack_with_no_layer": 0.129}, "r2SCAN": {"vacuum_step_hafnia_less_silica_eV": 0.093, "slab_gap_eV": 3.964, "highest_filled_state_shares": {"O": 0.95, "Si": 0.0, "Hf": 0.05, "Ho": 0.0, "Lu": 0.0}, "lowest_empty_state_shares": {"O": 0.68, "Si": 0.22, "Hf": 0.02, "Ho": 0.04, "Lu": 0.04}, "threshold_shift_V": -1.677, "largest_force_left_eV_per_angstrom": 0.09, "dopants": {"Ho": {"effective_coordination_number": 4.51, "oxygen_bond_angstrom": 2.244, "share_of_its_oxygens_on_Si": 0.5, "share_of_its_oxygens_on_Hf": 0.5}, "Lu": {"effective_coordination_number": 5.19, "oxygen_bond_angstrom": 2.2, "share_of_its_oxygens_on_Si": 0.38, "share_of_its_oxygens_on_Hf": 0.69}}, "Si_O_Si_bridges": 42, "oxygens_on_one_Si": 12, "O_O_bonds": 0}, "structure_from_the_learned_potentials": {"cell_angstrom": [10.5, 10.5, 29.0], "elements": "O O Si O O O O Si O O O Si O O O Si O Si Si O O O O O O O Si O Si Si O O O Si O O Si O Si O Si O O O O Si O O Si O Si O O O O Si O O Si O O Si Si O O Si Si O Si Si O O O Hf O Hf O Hf Hf Hf Hf Hf O O O O O Hf O O O O O O O Hf O Hf O Hf O Hf O O Hf O Hf O Hf O O O Hf O O O O Hf O O O O O Hf O Hf Hf O O O Hf O Hf O O O O Hf O Hf O O O O O O Ho O O O Lu Lu O O Ho O Lu O O Lu O Lu Lu O", "tags": "01110110011110011111010011011001010100000110011000001100011110110000110111122212122222121112121122212221112212111122212212121121121111112222212111111111111111111111", "positions_angstrom": [[8.967, 6.445, 8.458], [9.891, 0.841, 13.602], [1.676, 3.063, 12.046], [4.806, 6.967, 9.895], [9.405, 0.626, 8.344], [9.544, 7.081, 12.733], [8.966, 4.549, 10.436], [9.169, 3.607, 6.589], [5.308, 5.463, 5.63], [6.414, 10.006, 17.737], [8.021, 9.215, 12.245], [8.145, 7.647, 12.088], [2.727, 7.735, 11.687], [7.286, 8.563, 8.222], [1.901, 3.538, 7.871], [0.088, 0.487, 12.203], [7.244, 0.159, 9.716], [2.062, 4.344, 9.236], [8.862, 10.487, 9.698], [2.709, 9.672, 10.015], [4.008, 9.13, 7.711], [3.644, 4.713, 9.445], [6.119, 5.39, 8.063], [0.86, 5.498, 9.131], [3.171, 3.117, 12.55], [0.233, 4.418, 19.803], [3.455, 10.267, 8.706], [6.593, 4.754, 11.493], [2.359, 9.371, 11.554], [6.698, 5.622, 6.511], [3.082, 10.198, 5.549], [9.478, 0.682, 11.017], [2.336, 0.606, 7.882], [4.936, 10.147, 12.513], [7.866, 4.524, 6.164], [1.281, 1.502, 11.958], [9.377, 0.523, 6.717], [7.292, 7.122, 6.155], [1.704, 3.716, 6.268], [3.676, 7.601, 5.415], [1.979, 0.696, 6.288], [0.826, 9.517, 12.023], [5.172, 8.736, 11.723], [3.804, 6.419, 7.595], [4.608, 0.813, 9.229], [4.146, 7.908, 17.074], [6.75, 2.644, 10.06], [8.884, 2.026, 6.265], [8.414, 7.812, 9.132], [9.402, 3.874, 8.174], [4.685, 5.792, 8.786], [0.396, 0.261, 6.14], [1.586, 3.519, 10.496], [2.618, 5.275, 14.214], [2.661, 4.949, 5.705], [9.754, 5.168, 9.079], [0.123, 4.007, 5.907], [8.139, 2.811, 12.377], [6.075, 5.56, 12.77], [4.624, 6.184, 12.382], [7.817, 7.249, 10.546], [7.172, 8.71, 6.588], [7.697, 3.64, 11.05], [5.778, 4.651, 14.076], [8.358, 9.813, 6.219], [4.127, 9.036, 6.094], [3.829, 6.07, 6.012], [2.122, 2.226, 5.712], [4.356, 7.389, 11.377], [6.023, 1.163, 10.074], [5.762, 9.239, 5.922], [9.448, 8.961, 9.577], [2.563, 7.508, 17.448], [7.423, 3.07, 18.333], [4.148, 4.561, 19.705], [3.951, 9.433, 22.05], [0.45, 5.552, 23.53], [2.198, 1.597, 23.153], [7.663, 8.41, 18.178], [7.447, 4.189, 22.06], [4.124, 3.329, 18.126], [2.2, 6.849, 23.158], [9.189, 5.6, 21.578], [7.451, 7.997, 23.585], [9.187, 0.349, 21.567], [0.449, 7.995, 23.581], [0.336, 2.153, 15.964], [0.449, 4.186, 22.055], [2.219, 10.36, 17.917], [6.026, 4.652, 17.785], [8.936, 4.396, 17.872], [5.702, 8.319, 21.769], [5.178, 7.458, 18.308], [2.198, 5.598, 21.575], [0.425, 9.685, 19.882], [0.25, 3.289, 18.055], [7.446, 2.744, 23.583], [7.448, 9.435, 22.05], [9.196, 3.073, 21.766], [9.234, 0.539, 19.493], [9.198, 8.319, 21.766], [0.448, 9.434, 22.052], [7.443, 0.302, 23.524], [0.415, 1.736, 19.524], [5.739, 5.849, 19.481], [5.711, 2.065, 17.607], [9.195, 1.599, 23.152], [5.697, 3.073, 21.769], [2.308, 5.894, 16.085], [5.7, 5.601, 21.576], [9.694, 7.293, 18.351], [7.381, 4.412, 19.931], [2.004, 0.99, 16.287], [4.194, 9.386, 16.462], [3.95, 0.299, 23.523], [2.2, 3.07, 21.764], [0.449, 2.742, 23.576], [9.185, 5.699, 19.427], [5.696, 0.35, 21.565], [3.949, 7.994, 23.58], [1.058, 4.801, 17.072], [2.199, 8.32, 21.766], [0.574, 3.971, 12.886], [5.7, 6.848, 23.163], [7.456, 6.922, 19.55], [5.677, 0.402, 19.453], [5.697, 1.595, 23.153], [7.889, 1.714, 15.15], [3.703, 1.595, 15.408], [0.441, 0.302, 23.523], [9.357, 0.446, 15.995], [4.422, 6.789, 15.906], [2.328, 0.84, 19.596], [7.512, 9.63, 19.95], [7.393, 1.675, 19.743], [3.314, 10.214, 12.565], [7.446, 5.552, 23.54], [9.198, 6.85, 23.162], [3.946, 2.742, 23.582], [3.949, 4.186, 22.057], [2.196, 0.347, 21.57], [3.988, 9.825, 19.942], [3.949, 5.552, 23.532], [4.108, 1.822, 19.588], [0.691, 6.871, 15.04], [8.396, 5.191, 14.982], [9.267, 3.353, 14.275], [3.678, 4.301, 16.437], [9.199, 9.81, 17.782], [9.019, 1.854, 17.777], [3.912, 3.593, 14.386], [9.058, 7.288, 14.95], [5.663, 0.844, 11.649], [8.436, 9.515, 15.006], [1.112, 6.211, 13.026], [7.473, 7.371, 16.476], [7.746, 0.488, 13.274], [2.26, 2.407, 17.889], [7.049, 6.844, 13.088], [5.521, 0.395, 15.989], [0.676, 9.982, 15.962], [6.356, 5.699, 15.931], [0.769, 8.732, 17.932], [5.694, 10.33, 13.906]]}, "structure_after_r2SCAN": {"cell_angstrom": [10.5, 10.5, 29.0], "elements": "O O Si O O O O Si O O O Si O O O Si O Si Si O O O O O O O Si O Si Si O O O Si O O Si O Si O Si O O O O Si O O Si O Si O O O O Si O O Si O O Si Si O O Si Si O Si Si O O O Hf O Hf O Hf Hf Hf Hf Hf O O O O O Hf O O O O O O O Hf O Hf O Hf O Hf O O Hf O Hf O Hf O O O Hf O O O O Hf O O O O O Hf O Hf Hf O O O Hf O Hf O O O O Hf O Hf O O O O O O Ho O O O Lu Lu O O Ho O Lu O O Lu O Lu Lu O", "tags": "01110110011110011111010011011001010100000110011000001100011110110000110111122212122222121112121122212221112212111122212212121121121111112222212111111111111111111111", "positions_angstrom": [[8.967, 6.445, 8.458], [9.986, 0.861, 13.582], [1.712, 3.077, 12.049], [4.812, 6.975, 9.882], [9.405, 0.626, 8.344], [9.608, 7.088, 12.724], [8.994, 4.537, 10.434], [9.169, 3.607, 6.589], [5.308, 5.463, 5.63], [6.616, 10.103, 17.712], [8.088, 9.221, 12.233], [8.208, 7.651, 12.091], [2.779, 7.723, 11.696], [7.286, 8.563, 8.222], [1.901, 3.538, 7.871], [0.156, 0.497, 12.178], [7.258, 0.146, 9.72], [2.063, 4.352, 9.236], [8.877, 10.478, 9.704], [2.733, 9.652, 10.014], [4.008, 9.13, 7.711], [3.647, 4.714, 9.433], [6.119, 5.39, 8.063], [0.86, 5.498, 9.131], [3.207, 3.138, 12.549], [0.437, 4.571, 19.764], [3.455, 10.267, 8.706], [6.638, 4.741, 11.47], [2.414, 9.359, 11.564], [6.698, 5.622, 6.511], [3.082, 10.198, 5.549], [9.523, 0.674, 11.008], [2.336, 0.606, 7.882], [5.0, 10.135, 12.528], [7.866, 4.524, 6.164], [1.339, 1.514, 11.905], [9.377, 0.523, 6.717], [7.292, 7.122, 6.155], [1.704, 3.716, 6.268], [3.676, 7.601, 5.415], [1.979, 0.696, 6.288], [0.88, 9.525, 12.012], [5.229, 8.727, 11.729], [3.804, 6.419, 7.595], [4.608, 0.813, 9.229], [4.288, 8.031, 17.036], [6.787, 2.625, 10.058], [8.884, 2.026, 6.265], [8.414, 7.812, 9.132], [9.402, 3.874, 8.174], [4.685, 5.792, 8.786], [0.396, 0.261, 6.14], [1.599, 3.552, 10.507], [2.719, 5.336, 14.173], [2.661, 4.949, 5.705], [9.754, 5.168, 9.079], [0.123, 4.007, 5.907], [8.192, 2.803, 12.379], [6.147, 5.563, 12.746], [4.689, 6.165, 12.357], [7.84, 7.253, 10.552], [7.172, 8.71, 6.588], [7.736, 3.618, 11.051], [5.891, 4.663, 14.06], [8.358, 9.813, 6.219], [4.127, 9.036, 6.094], [3.829, 6.07, 6.012], [2.122, 2.226, 5.712], [4.405, 7.386, 11.382], [6.036, 1.154, 10.074], [5.762, 9.239, 5.922], [9.462, 8.955, 9.556], [2.705, 7.629, 17.38], [7.637, 3.189, 18.304], [4.356, 4.676, 19.681], [4.172, 9.592, 22.018], [0.671, 5.711, 23.498], [2.42, 1.756, 23.122], [7.891, 8.532, 18.147], [7.668, 4.348, 22.028], [4.338, 3.46, 18.098], [2.421, 7.008, 23.126], [9.411, 5.758, 21.547], [7.673, 8.156, 23.553], [9.408, 0.507, 21.535], [0.67, 8.154, 23.549], [0.504, 2.244, 15.877], [0.67, 4.345, 22.024], [2.384, 10.487, 17.896], [6.214, 4.756, 17.776], [9.148, 4.519, 17.842], [5.923, 8.478, 21.738], [5.265, 7.52, 18.278], [2.419, 5.757, 21.543], [0.619, 9.811, 19.854], [0.453, 3.417, 18.058], [7.668, 2.903, 23.551], [7.67, 9.594, 22.019], [9.417, 3.232, 21.735], [9.454, 0.672, 19.468], [9.419, 8.478, 21.735], [0.669, 9.593, 22.02], [7.665, 0.461, 23.493], [0.634, 1.874, 19.513], [5.929, 5.982, 19.455], [5.926, 2.181, 17.57], [9.416, 1.757, 23.121], [5.918, 3.231, 21.737], [2.47, 6.005, 16.04], [5.922, 5.76, 21.545], [9.875, 7.404, 18.288], [7.601, 4.553, 19.894], [2.178, 1.107, 16.264], [4.367, 9.521, 16.465], [4.172, 0.458, 23.492], [2.422, 3.228, 21.732], [0.67, 2.901, 23.544], [9.366, 5.822, 19.397], [5.917, 0.508, 21.533], [4.171, 8.152, 23.549], [1.286, 4.895, 17.054], [2.42, 8.478, 21.734], [0.625, 3.986, 12.902], [5.922, 7.007, 23.131], [7.639, 7.061, 19.504], [5.892, 0.53, 19.424], [5.918, 1.754, 23.122], [8.003, 1.747, 15.138], [3.889, 1.69, 15.392], [0.662, 0.46, 23.491], [9.546, 0.517, 15.949], [4.562, 6.952, 15.826], [2.549, 0.977, 19.564], [7.743, 9.766, 19.91], [7.61, 1.814, 19.713], [3.374, 10.193, 12.578], [7.667, 5.711, 23.509], [9.419, 7.008, 23.131], [4.167, 2.9, 23.551], [4.17, 4.344, 22.026], [2.417, 0.505, 21.539], [4.209, 9.967, 19.903], [4.17, 5.71, 23.5], [4.328, 1.955, 19.538], [0.807, 6.917, 15.001], [8.502, 5.235, 14.953], [9.331, 3.394, 14.27], [3.905, 4.45, 16.393], [9.415, 9.929, 17.748], [9.241, 1.974, 17.748], [4.011, 3.654, 14.367], [9.186, 7.329, 14.976], [5.679, 0.839, 11.641], [8.576, 9.57, 15.011], [1.178, 6.207, 13.026], [7.608, 7.421, 16.489], [7.837, 0.503, 13.269], [2.464, 2.53, 17.845], [7.099, 6.852, 13.066], [5.722, 0.514, 15.982], [0.867, 10.081, 15.918], [6.432, 5.787, 15.911], [0.948, 8.86, 17.909], [5.79, 10.333, 13.901]]}, "notes_on_the_results": {"known_limit": "Where our DFT code holds a lanthanide's 4f shell in the core, it uses pslibrary's PAW files with an added f projector. That projector was set by agreement with VASP, so a repeat in VASP isn't wholly independent. "}, "run_times": ["melt and quench of 2 cells with the learned potential PET-MAD, 64 runs (164 atoms): 2,231 to 6,120 s each on 4 vCPUs (AMD EPYC, Intel Xeon).", "r²SCAN relaxation in our DFT code, 128 runs (164 atoms): 119 to 1,340 s each on 16 vCPUs (AMD EPYC, Intel Xeon).", "HSE06 single point in our DFT code, 4 runs (164 atoms): 562 to 1,025 s each on 16 vCPUs (AMD EPYC, Intel Xeon)."]}